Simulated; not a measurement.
{"property": "capture of carriers at a defect's level", "host": "wurtzite AlN", "formula": "AlN", "space_group": "P6_3mc", "defect": "Ga on a site of Al next to Li on a site of Al", "symbol": "Ga_Al–Li_Al", "level": "(0/-1)", "series": ["Capture at the levels of Ga_Al–Li_Al in wurtzite AlN", "Capture at the (0/-1) level of Ga_Al in wurtzite AlN, alone and with a neighbouring defect", "Capture at the (0/-1) level of Li_Al in wurtzite AlN, alone and with a neighbouring defect"], "method": "Every value is calculated by DFT, and not measured, in our plane-wave PAW DFT code. Each is under its method's name: the screened hybrid HSE06; DD-r²SCAN, which is r²SCAN with a share of 1/ε∞ = 0.236 of unscreened exact exchange; the middle-range hybrid HISS; or plain r²SCAN, whose gap is too narrow. The cell has 160 sites, on r²SCAN's lattice, with one mean-value k-point and smooth cutoffs centred on 480 eV (HSE06 and HISS) and 510 eV (DD-r²SCAN and r²SCAN). Each charge's start came from a search of many sites, shapes and spins in r²SCAN and HSE06, on an earlier build. HSE06 relaxed those starts. To find two states that a downhill path joins, one charge's structure is then given the other charge and relaxed. Each method relaxed both states at those spins, and followed each along the line through the minima, with closed shells kept unpolarised. Lower electronic states were searched for at both minima's structures, and not at the other points. The points take a looser SCF tolerance than the default, which moved a test's energy by under 0.2 meV. Where the carrier leaves its orbital on the defect, the difference of the two curves is extended as a straight line. Levels have Kumagai and Oba's correction (Phys. Rev. B 89, 195205), and count from that method's own band edges. The ions beyond the cell are added, as a second vibration that a point charge displaces, to the relaxation energies, Huang–Rhys factors, light, barriers and cross-sections. Cross-sections follow Alkauskas, Yan and Van de Walle (Phys. Rev. B 90, 075202), on each method's anharmonic curves. All take HSE06's electron–phonon coupling with the bands within 26 meV of the edge, uncorrected for the cell's charge, and a point charge's Sommerfeld factor at HSE06's harmonic mean mass. That analysis is by our own code. There is no spin–orbit coupling, dispersion term, vibrational entropy or narrowing of the gap by vibrations.", "lab_check": {"result": "This kind missed most of the marks that were set before it was compared with measurements. Only its levels passed. The figures are HSE06's, mostly for Si, Ge and GaN, and no gate oxide or silicon nitride was checked.", "levels": "Passed in HSE06 and DD-r²SCAN, and missed in the other two. 55 of 57 were found, and missed by 0.13 eV on average (10% of the gap), and by up to 0.67. DD-r²SCAN's missed by 0.13, HISS's by 0.18 and r²SCAN's by 0.28. Differences within a host missed by 0.14 eV, which is 90% of their mean size, though those over 0.2 eV had the right sign in 93% of pairs. The only three in oxides (Ga₂O₃ and ZnO) were all about 0.4 eV too shallow (34 to 71% of their depth). HSE06's gaps of GaN and AlN are 8% too narrow, and the other hybrids' 5 to 16% too wide. Oxides' gaps may be further off.", "relaxation_energies": "Missed. 20 were too large by 0.17 eV on average (53% of the measured mean), as an offset and not a factor, and the other hybrids' were larger still. In GaN about 0.07 eV of that comes from how the measured ones are defined. Changes within a host were good to 28%, and those over 0.1 eV had the right sign in 96% of pairs. Ten phonon energies were 37% too low, largely as they leave out the ions beyond the cell.", "light": "Missed. All 16 energies were too low, by 0.45 eV on average (17%; DD-r²SCAN's missed by 12% and HISS's by 11%) and by up to 1.3 in ZnO, though changes over 0.2 eV within a host all had the right sign. Ten widths in GaN were within 11% on average, but their order was unreliable.", "cross_sections": "Missed badly. 30 of 44 got a value. The 16 that release under three times their relaxation energy were off by a median factor of 10, and by up to 10⁵. The other 14 were off by a median factor of about 6,000, and by up to 10¹⁰ or more, nearly all too low, as were all 7 at attractive centres.", "barriers": "Missed. The cross-sections' own had a value for only 11, which missed by 0.02 eV on average, or as much as their size. Of the 16 classical barriers on the curves, 8 were under 0.1 eV, and the rest were 0.12 to 2.3 eV. So a high barrier or a small cross-section here doesn't show that the real capture is slow."}, "known_error": "A random sample, of 69 levels of 25 defects, was repeated in HSE06 in a cell about twice as large, at one k-point. In gaps over 2 eV the levels moved by 0.3% of the gap on average, the relaxation energies by 1.5% of their mean and the barriers by 5% of theirs. In narrower gaps those were 1.3%, 7% and 27%, the last mostly in a few cases. Cross-sections typically moved under twofold, but at worst by over 10⁵ (in Ge). By the later, fuller set of those repeats, about one in nine distances between the minima, and one in seven Huang–Rhys factors, moved by 10% or more. Searching 26 crossings in all coordinates changed their barriers by about 20% of their mean, and lowered 5 by over 0.1 eV. In a small cell, VASP's HSE06 repeated 172 sums of the two relaxation energies to 0.3% of their mean in the wider gaps, and to 0.5% in the narrower. In one more it ended in another electronic state, and was 55% higher. A barrier that rests on an extended curve is rough. Searching 61 defects again, with three times the random moves, found a lower state at 7 of their 183 stable charges (4%).", "definitions": "Q is the mass-weighted distance along the straight line from the higher charge's minimum (x = 0) to the lower's (x = 1). A charge's relaxation energy is its energy at the other's structure above its own minimum. Its phonon energy is from the cell's curvature along Q about that minimum, and its Huang–Rhys factor counts the phonons in its relaxation. A barrier on the curves is the least classical energy at which the two states meet, with the carrier at its band's edge. Tunnelling or a crossing off the line can make a real activation energy far lower, and a repulsive centre's field adds to it. Marcus's is (released − λ)²/4λ, for the mean relaxation energy λ, where the two are within twofold. A capture is inverted if it releases more than the final charge's relaxation energy. Light's energies are vertical ones, between the level and that band's edge. They're given where they lie in the gap and both charges keep the carrier on the defect, and don't show that it glows. A width is at half height, for a Gaussian. It takes one vibration along the line for all those in the cell, and so is narrower than they would give wherever soft and stiff ones both take part. A cross-section is for direct capture by many phonons alone, into one final structure, and is the coefficient over √(3kT/m), with the density-of-states mass. It leaves out capture through excited or hydrogen-like states, other vibrations, Auger capture and light, so a real one can be far larger. The carrier is taken to be in its band, though many oxides trap holes by themselves. A host's atom between the sites, with an empty site beside it, has sometimes just swung aside by about 1 Å, with its bonds whole. A small v is a vacancy.", "notes_with_values_in_HSE06_unless_they_name_another_method": ["Some of these results are doubtful; see the notes after them."], "band_gap_eV": {"HSE06": 5.59, "DD-r²SCAN": 6.65, "HISS": 6.62, "r²SCAN": 4.91}, "level_above_valence_band_eV": {"HSE06": 1.11, "DD-r²SCAN": 1.64, "HISS": 1.58, "r²SCAN": 0.67}, "distance_between_the_minima_u½Å": {"HSE06": 1.24, "DD-r²SCAN": 1.28, "HISS": 1.31, "r²SCAN": 1.04}, "longest_move_of_an_atom_Å": {"HSE06": 0.15, "DD-r²SCAN": 0.15, "HISS": 0.16, "r²SCAN": 0.13}, "part_of_each_relaxation_energy_from_ions_beyond_the_cell_eV": 0.2, "states": [{"charge": 0, "net_spin_μB": 2, "structure_in_HSE06": "One Li lies on a 4-fold site of Al, with 4 N at 1.90 to 2.27 Å. One Ga lies on a 4-fold site of Al, with 4 N at 1.92 to 1.95 Å. Those two atoms are 3.32 Å apart.", "relaxation_energy_eV": {"HSE06": 0.68, "DD-r²SCAN": 0.83, "HISS": 0.93, "r²SCAN": 0.46}, "phonon_energy_meV": {"HSE06": 55, "DD-r²SCAN": 58, "HISS": 59, "r²SCAN": 50}, "Huang_Rhys_factor": {"HSE06": 10.0, "DD-r²SCAN": 13.0, "HISS": 14.0, "r²SCAN": 6.9}}, {"charge": -1, "net_spin_μB": 1, "structure_in_HSE06": "One Li lies on a 4-fold site of Al, with 4 N at 1.95 to 2.36 Å. One Ga lies on a 4-fold site of Al, with 4 N at 1.92 to 1.97 Å. Those two atoms are 3.28 Å apart.", "relaxation_energy_eV": {"HSE06": 0.77, "DD-r²SCAN": 0.91, "HISS": 1.0, "r²SCAN": 0.54}, "phonon_energy_meV": {"HSE06": 63, "DD-r²SCAN": 65, "HISS": 66, "r²SCAN": 62}, "Huang_Rhys_factor": {"HSE06": 11.0, "DD-r²SCAN": 13.0, "HISS": 14.0, "r²SCAN": 7.3}}], "electron_capture": {"reaction": "Ga_Al–Li_Al(0) + e⁻ → Ga_Al–Li_Al(-1)", "centre": "neutral", "energy_released_eV": {"HSE06": 4.49, "DD-r²SCAN": 5.0, "HISS": 5.04, "r²SCAN": 4.24}, "barrier_rests_on_an_extended_curve_in": "HSE06, DD-r²SCAN and HISS", "barrier_on_the_curves_eV": {"HSE06": "over 2.5", "DD-r²SCAN": "over 2.5", "HISS": "over 2.5", "r²SCAN": "not found, as the level stops moving"}, "Marcus's_barrier_eV": {"HSE06": "over 2.5", "DD-r²SCAN": "over 2.5", "HISS": "over 2.5", "r²SCAN": "over 2.5"}, "emitted_light_eV": {"HSE06": 3.72, "DD-r²SCAN": 4.09, "HISS": 4.04, "r²SCAN": 3.7}, "its_width_at_0_K_eV": {"DD-r²SCAN": 0.56, "HISS": 0.61, "r²SCAN": 0.43}, "absorbed_light_that_frees_the_carrier_eV": {"HSE06": 5.16, "DD-r²SCAN": 5.83, "HISS": 5.97, "r²SCAN": 4.7}, "doubts_on_the_cross_section": "In HSE06 the capture releases over three times its relaxation energy, where one vibration gives far too little, and other routes usually take over. The coupling along the line is very weak, as it is where symmetry forbids it, so other vibrations, or a band just past the edge, may carry the capture. The coupling was taken at a minimum beyond the stretch over which the curves follow one orbital, so it may be another orbital's.", "direct_multiphonon_cross_section_at_300_K_cm²": {"HSE06": "under 1e-24", "DD-r²SCAN": "under 1e-24", "HISS": "under 1e-24"}, "in_HSE06": {"coupling_eV_per_u½Å": 0.0006, "coupling_taken_at": "Ga_Al–Li_Al(-1)", "Sommerfeld_factor_at_300_K": 1.0}}, "hole_capture": {"reaction": "Ga_Al–Li_Al(-1) + h⁺ → Ga_Al–Li_Al(0)", "centre": "attractive", "energy_released_eV": {"HSE06": 1.11, "DD-r²SCAN": 1.64, "HISS": 1.58, "r²SCAN": 0.67}, "barrier_rests_on_an_extended_curve_in": "HSE06, DD-r²SCAN, HISS and r²SCAN", "barrier_on_the_curves_eV": {"HSE06": 0.07, "r²SCAN": 0.02}, "Marcus's_barrier_eV": {"HSE06": 0.05, "DD-r²SCAN": 0.17, "HISS": 0.1, "r²SCAN": 0.01}, "emitted_light_eV": {"HSE06": 0.43, "DD-r²SCAN": 0.81, "HISS": 0.65, "r²SCAN": 0.21}, "its_width_at_0_K_eV": {"DD-r²SCAN": 0.51}, "absorbed_light_that_frees_the_carrier_eV": {"HSE06": 1.87, "DD-r²SCAN": 2.56, "HISS": 2.58, "r²SCAN": 1.21}, "doubts_on_the_cross_section": "The coupling was taken at a minimum beyond the stretch over which the curves follow one orbital, so it may be another orbital's. An attractive centre often captures much faster through its hydrogen-like states.", "direct_multiphonon_cross_section_at_300_K_cm²": {"HSE06": 1e-14, "DD-r²SCAN": 4.1e-16, "HISS": 3.2e-15, "r²SCAN": 1.8e-14}, "its_range_among_the_hybrids_in_decades": 1.4, "in_HSE06": {"coupling_eV_per_u½Å": 0.021, "coupling_taken_at": "Ga_Al–Li_Al(0)", "Sommerfeld_factor_at_300_K": 16.0, "coefficient_at_300_K_cm³_per_s": 9.5e-08, "cross_section_cm²": {"150 K": 1.9e-14, "450 K": 7.7e-15}, "its_activation_energy_near_300_K_eV": -0.02}}, "agreement_between_methods": {"the_level_lies": {"in the gap's lower half": "HSE06, DD-r²SCAN, HISS and r²SCAN"}, "the_lower_barrier_on_the_curves_is": {"the hole's": "HSE06, DD-r²SCAN and HISS"}, "the_electron's_capture_is": {"inverted": "HSE06, DD-r²SCAN, HISS and r²SCAN"}, "the_hole's_capture_is": {"inverted": "HSE06, DD-r²SCAN, HISS and r²SCAN"}, "range_of_λ_among_the_hybrids_as_percent_of_its_mean": 29}, "atoms_in_HSE06": {"orbital_that_takes_the_carrier": "By Löwdin's projections at x = 0.5 and one k-point, which can make like atoms differ, it has 58% on N7 (mostly p), 7% on N2 (mostly p) and 6% on N1 (mostly p), and 3% on the half of the atoms that is furthest from the defect.", "bonds_and_near_distances_that_change_most_Å_from_0_to_-1": ["N7–Li1 2.209 → 1.951", "N5–Li1 2.268 → 2.360", "Al1–N7 1.916 → 1.843", "N7–Al2 1.891 → 1.820", "Al3–N7 1.892 → 1.820", "N1–Li1 1.898 → 1.956"], "columns": "atom | place at x = 0, in Å from the defect's middle | move to x = 1, in Å | moments at x = 0 and 1, in μB | Bader charges likewise", "nearest_atoms": ["Li1 | 0.85 0.49 -1.33 | -0.11 -0.07 -0.07 | 0.04 0.01 | 0.87 0.87", "Ga1 | -0.85 -0.49 1.33 | 0.00 0.00 -0.03 | 0.02 0.02 | 1.68 1.69", "N1 | 0.73 2.34 -1.76 | 0.02 0.01 0.00 | 0.07 0.03 | -2.40 -2.42", "N2 | 2.39 -0.54 -1.76 | 0.01 0.01 0.00 | 0.07 0.03 | -2.40 -2.42", "N3 | -2.40 0.46 0.72 | -0.01 0.00 0.00 | 0.00 0.00 | -2.28 -2.28", "N4 | -0.80 -2.32 0.72 | -0.01 -0.01 0.00 | 0.00 0.00 | -2.28 -2.28", "N5 | 0.79 0.45 0.93 | 0.00 0.00 0.02 | 0.65 0.66 | -1.68 -1.66", "N6 | -0.81 -0.47 3.28 | 0.00 0.00 -0.01 | 0.04 0.04 | -2.26 -2.28", "N7 | -1.01 -0.58 -1.83 | 0.09 0.05 0.06 | 0.67 0.02 | -1.82 -2.43", "Al1 | -0.81 -0.47 -3.74 | 0.00 0.00 0.12 | 0.03 0.00 | 2.48 2.48", "Al2 | -2.42 0.48 -1.16 | 0.06 -0.06 -0.03 | 0.03 0.00 | 2.48 2.48", "Al3 | -0.79 -2.34 -1.16 | -0.02 0.09 -0.03 | 0.03 0.00 | 2.48 2.48", "N8 | -3.92 -0.46 -1.77 | -0.02 0.00 0.01 | 0.04 0.00 | -2.45 -2.49"]}, "curves_in_HSE06": {"columns": "x | Q in u½Å | the cell's energy in eV above its own minimum, of Ga_Al–Li_Al(0) | of Ga_Al–Li_Al(-1). Brackets mark a point that the curve leaves out, as one charge's electrons are changing their state there or before it, and a dash one that wasn't obtained.", "points": ["-2.23 | -2.76 | 2.582 | –", "-1.62 | -2.00 | 1.389 | –", "-1.05 | -1.30 | 0.595 | –", "-0.51 | -0.63 | 0.142 | (0.865)", "0.00 | 0.00 | 0.000 | (0.565)", "0.25 | 0.31 | 0.034 | 0.358", "0.50 | 0.62 | 0.133 | 0.169", "0.75 | 0.93 | 0.289 | 0.044", "1.00 | 1.24 | (0.476) | 0.000", "1.45 | 1.79 | (0.688) | 0.156", "1.88 | 2.32 | – | 0.620", "2.29 | 2.83 | – | 1.425", "2.70 | 3.34 | – | 2.633"]}, "host_crystal": {"primitive_cell_Å": ["3.1071 0.0000 0.0000", "-1.5536 2.6908 0.0000", "0.0000 0.0000 4.9789"], "supercell_matrix": [[-4, 0, 0], [1, -2, 2], [2, 5, 0]], "nearest_image_Å": 12.4, "means_over_directions_in_r²SCAN": {"optical_permittivity": 4.24, "static_permittivity": 8.23, "mean_longitudinal_optical_phonon_meV": 113}, "masses_of_one_band_and_valley_in_HSE06": {"electron": {"density_of_states": 0.3, "harmonic_mean": 0.3}, "hole": {"density_of_states": 1.6, "harmonic_mean": 0.64}}}, "notes_on_the_results": {"notes_with_values_in_HSE06_unless_they_name_another_method": ["In HSE06 and r²SCAN the carrier changes its orbital on the defect between the minima. The curves keep to one orbital, so barriers beyond that change are less sure.", "In r²SCAN the level stops moving along the line before it reaches the conduction band. An excited state, which an extended curve may follow, or other motions could still take it there, so this doesn't show that electrons are captured slowly.", "In r²SCAN the carrier moves to other atoms on the way to the conduction band, and the curves follow it. Its first orbital might still reach the band."]}, "run_times": ["HSE06 relaxation and search for lower electronic states in our DFT code, 3 runs (160 atoms): 19 to 25 s each on one H100.", "HSE06 in our DFT code: both charges' relaxations, the points of both curves, and the searches for lower electronic states (160 atoms): 139 s on one H100.", "HSE06 relaxation of the perfect supercell, and band edges in the primitive cell, in our DFT code (160 atoms): 16 s on one H200.", "HSE06 electron–phonon couplings with the band edges in our DFT code (160 atoms): 98 s on one H100.", "DD-r²SCAN in our DFT code: both charges' relaxations, the points of both curves, and the searches for lower electronic states (160 atoms): 225 s on one H100.", "DD-r²SCAN relaxation of the perfect supercell, and band edges in the primitive cell, in our DFT code (160 atoms): 17 s on one H200.", "HISS in our DFT code: both charges' relaxations, the points of both curves, and the searches for lower electronic states (160 atoms): 253 s on one H100.", "HISS relaxation of the perfect supercell, and band edges in the primitive cell, in our DFT code (160 atoms): 34 s on one H200.", "r²SCAN in our DFT code: both charges' relaxations, the points of both curves, and the searches for lower electronic states (160 atoms): 754 s on 32 vCPUs (AMD EPYC 9755).", "r²SCAN relaxation of the perfect supercell, and band edges in the primitive cell, in our DFT code (160 atoms): 12 s on one H200."]}